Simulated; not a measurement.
{"formula": "Ca3EuN2I2", "space_group": "Pm", "property": "electric field gradients and quadrupole couplings", "method": {"name": "r²SCAN", "program": "dft", "known_error": "In our tests on 74 crystals, none a known magnet or with a U, 83 quadrupole couplings lay typically 10% from the measured ones, but small ones can be far off, and in four salts with nearly degenerate d orbitals Fe's Mössbauer splittings were mostly 1.6 to 3 times too large."}, "notes": ["The gradients are for atoms at rest. Vzz is the tensor's principal value of largest size. A coupling is the size of eQVzz/h, for the isotope's tabulated quadrupole moment Q (Stone, IAEA, INDC(NDS)-0833, 2021). A site's number counts its element's sites in the structure's order.", "Spin–orbit coupling is left out, which can move the gradients at and beside Eu and I. In our tests it moved some heavy elements' by next to nothing, and Bi's in Bi₂Se₃ by over half.", "We haven't compared a gradient at Eu with measurement, so the known error doesn't cover it.", "The gradients are those of the magnetic state, whose order, uneven filling of the orbitals or slight distortion can give a site a gradient or an asymmetry that the structure's symmetry forbids. Where it makes a site's atoms differ, the largest is given. An NQR line leaves out the hyperfine field of that order, which would split it.", "The remaining notes are on the crystal's structure and ground state.", "r²SCAN can make the volume of a compound of divalent Eu 5% too small.", "r²SCAN puts europium's filled 4f states too high, so the real gap may be much wider than r²SCAN's.", "The ground state's two gaps alone don't show whether spin–orbit coupling has inverted the bands.", "With spin–orbit coupling a gap in r²SCAN is usually too narrow, unless the bands are inverted, so it needn't be nearer the real one than the gap without.", "r²SCAN can choose the wrong magnetic order, or give one to a crystal that really has none."], "caution": "Some of these results are doubtful; see the notes after them.", "values": {"sites": {"Ca1": {"Vzz_1e21_V_per_m2": 1.79, "asymmetry": 0.1, "isotope": "43Ca", "quadrupole_coupling_size_MHz": 1.77, "highest_NQR_line_MHz": 0.379}, "Ca2": {"Vzz_1e21_V_per_m2": 2.28, "asymmetry": 0.03, "isotope": "43Ca", "quadrupole_coupling_size_MHz": 2.25, "highest_NQR_line_MHz": 0.481}, "Ca3": {"Vzz_1e21_V_per_m2": 1.92, "asymmetry": 0.03, "isotope": "43Ca", "quadrupole_coupling_size_MHz": 1.9, "highest_NQR_line_MHz": 0.407}, "Eu": {"Vzz_1e21_V_per_m2": 6.62, "asymmetry": 0.15, "isotope": "151Eu", "quadrupole_coupling_size_MHz": 145, "highest_NQR_line_MHz": 43.2}, "N1": {"Vzz_1e21_V_per_m2": 1.06, "asymmetry": 0.39, "isotope": "14N", "quadrupole_coupling_size_MHz": 0.522, "highest_NQR_line_MHz": 0.443}, "N2": {"Vzz_1e21_V_per_m2": 0.93, "asymmetry": 0.86, "isotope": "14N", "quadrupole_coupling_size_MHz": 0.461, "highest_NQR_line_MHz": 0.445}, "I1": {"Vzz_1e21_V_per_m2": 22.4, "asymmetry": 0.02, "Vzz_axis": "at 41° to its shortest bond (to Ca)", "isotope": "127I", "quadrupole_coupling_size_MHz": 372, "highest_NQR_line_MHz": 112}, "I2": {"Vzz_1e21_V_per_m2": 23.5, "asymmetry": 0.02, "Vzz_axis": "at 41° to its shortest bond (to Ca)", "isotope": "127I", "quadrupole_coupling_size_MHz": 390, "highest_NQR_line_MHz": 117}}}, "structure": {"cell": {"a": 6.635, "b": 3.825, "c": 7.696, "beta": 106.78}, "sites": [["Ca", "1a", 0, 0, 0], ["Ca", "1a", 0.4408, 0, 0.3295], ["Ca", "1b", 0.4969, 0.5, 0.0026], ["Eu", "1b", 0.9443, 0.5, 0.3365], ["N", "1a", 0.7185, 0, 0.1669], ["N", "1b", 0.2214, 0.5, 0.1659], ["I", "1a", 0.2257, 0, 0.6774], ["I", "1b", 0.7186, 0.5, 0.6711]], "relaxed_in": "r²SCAN", "starting_structure": "a calculated one, made by putting other elements into a structure from the Materials Project or the Crystallography Open Database and relaxing it with the learned potential PET-OMat"}, "ground_state": {"method": "r²SCAN", "program": "dft", "energy_above_hull_meV_per_atom": 12, "magnetic_order": "ferromagnetic"}, "notes_on_the_results": {"notes": ["By Löwdin's projections, I1's p orbital along the axis of Vzz holds 1.70 electrons, and the two across it 1.81 each on average; I2's p orbital along the axis of Vzz holds 1.71 electrons, and the two across it 1.83 each on average. These counts move charge from anions to cations, so they compare only between sites with like neighbours, and to about 0.03 electron. In our tests an imbalance of under 0.2 electron followed the gradient poorly.", "Where the asymmetry is near 1, Vzz's sign and axis say little.", "The remaining notes are on the crystal's structure and ground state.", "Another structure of this formula, one from OQMD in space group P3m1, lies 7 meV per atom below the crystal."]}, "run_times": {"this_property": ["r²SCAN single point with electric field gradients (8 atoms, 240 k-points, spin-polarised): 46 s on 16 vCPUs (Intel Xeon).", "r²SCAN single point (8 atoms, 240 k-points, spin-polarised): 76 s on 16 vCPUs (Intel Xeon).", "Together these used 33 vCPU-minutes."]}}